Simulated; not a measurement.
{"formula": "C2H2N4O2", "space_group": "P2_1/c", "property": "Bader charges", "method": {"name": "r²SCAN+rVV10, with Bader's analysis of the density", "program": "our DFT code", "known_error": "In our tests on over 100 crystals, our DFT code's and VASP's mean charges of an element differed by 0.01 e in the median, and by about 0.3 e at most, in perchlorates, where our DFT code's match a calculation with all the electrons."}, "notes": ["Sites are numbered by element in the order of the structure's list, and are given only where an element's atoms differ by 0.05 e or more.", "A Bader charge is not an oxidation state: in a salt it's usually smaller, and in an alloy it also counts how the atoms share the space.", "Our own script averages the atoms' charges, and gives any maximum of the density on a bond between two like atoms of a non-metal or metalloid to those atoms.", "The remaining notes are on the crystal's structure and ground state.", "In a crystal of molecules, the gap in r²SCAN+rVV10 was typically 35 to 45% narrower than by G₀W₀ in our tests."], "structure": {"cell": {"a": 8.41, "b": 10.054, "c": 9.947, "beta": 107.81}, "sites": [["C", "4e", 0.0373, 0.1906, 0.2207], ["C", "4e", 0.1017, 0.6272, 0.1522], ["C", "4e", 0.4153, 0.6315, 0.553], ["C", "4e", 0.4276, 0.2098, 0.4472], ["H", "4e", -0.0013, 0.6026, 0.736], ["H", "4e", 0.112, 0.1964, 0.1501], ["H", "4e", 0.3442, 0.1258, 0.4204], ["H", "4e", 0.479, 0.2235, 0.6738], ["O", "4e", 0.182, 0.0793, 0.607], ["O", "4e", 0.2296, 0.0408, 0.0155], ["O", "4e", 0.2533, 0.5884, 0.0005], ["O", "4e", 0.3623, 0.5165, 0.7312], ["N", "4e", 0.0152, 0.5797, 0.2349], ["N", "4e", 0.0164, 0.7034, 0.7225], ["N", "4e", 0.1063, 0.7423, 0.6397], ["N", "4e", 0.1857, 0.5404, 0.0818], ["N", "4e", 0.3288, 0.5286, 0.6031], ["N", "4e", 0.4007, 0.6442, 0.4178], ["N", "4e", 0.4813, 0.2171, 0.8588], ["N", "4e", 0.5032, 0.7466, 0.4205]], "relaxed_in": "r²SCAN+rVV10", "starting_structure": "a measured one from the Crystallography Open Database"}, "values": {"mean_charges_e": {"C": 1.29, "H": 0.37, "O": -0.48, "N": -0.59}, "charges_of_unlike_sites_e": {"C1": 1.1, "C2": 1.47, "C3": 1.47, "C4": 1.11, "H1": 0.56, "H2": 0.19, "H3": 0.19, "H4": 0.56, "N1": -1.24, "N2": -0.83, "N3": -0.65, "N4": 0.34, "N5": 0.37, "N6": -0.66, "N7": -1.24, "N8": -0.84}, "mean_basin_volumes_Å3": {"C": 6.8, "H": 3.5, "O": 15.8, "N": 11.9}}, "ground_state": {"method": "r²SCAN+rVV10", "program": "our DFT code", "energy_above_hull_meV_per_atom": 525, "magnetic_order": "none"}, "notes_on_the_results": {"notes": ["The remaining notes are on the crystal's structure and ground state.", "Its volume ends 5% smaller than in the measured structure from which it began. The calculation leaves out thermal and zero-point expansion."]}, "run_times": {"this_property": ["Our DFT code, r²SCAN+rVV10 single point with Bader charges (80 atoms, 60 k-points): 90 s on 16 vCPUs (Intel Xeon)."]}}